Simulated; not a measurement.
{"formula": "RbLiS", "space_group": "P4/nmm", "property": "Seebeck coefficient against doping and temperature", "of": {"carriers": "holes"}, "method": {"name": "Boltzmann equation at a constant relaxation time, on HSE06's bands with spin–orbit coupling, as our own script fitted them to its levels and r²SCAN's", "program": "The DFT code and BoltzTraP2 26.3.1", "known_error": "In our only tests with gaps over 1 eV in r²SCAN, on three oxides and TiCoSb, whose gaps reach 2.2 eV, it fell short of all 14 measured coefficients, typically by a third."}, "notes": ["BoltzTraP2 interpolated the bands from 98 k-points that symmetry leaves distinct, and misses further points near the edges by about 3 meV.", "Each mass is that of one parabolic band with as many holes and the same conductivity or Seebeck coefficient.", "The values without an axis are for grains of all orientations side by side.", "While one sign of carrier conducts, the coefficient depends on how the relaxation time changes with energy, and not on its length. The second set of values has scattering in proportion to the density of states, which in doped crystals missed measurements by more, nearly always falling short, and sometimes had the wrong sign.", "Doping only moves the Fermi level in the static crystal's bands, which is crude at 10²¹ per cm³. Phonon drag and polarons are left out, and whether the crystal can be so doped or so heated isn't calculated.", "The remaining notes are on the crystal's structure and ground state.", "The gap in r²SCAN is typically 20 to 30% too narrow, by our tests."], "caution": "Some of these results are doubtful; see the notes after them.", "structure": {"origin_choice": 2, "cell": {"a": 4.41, "c": 7.266}, "sites": [["Rb", "2c", 0.25, 0.25, 0.3407], ["Li", "2a", 0.75, 0.25, 0], ["S", "2c", 0.25, 0.25, 0.8247]], "relaxed_in": "r²SCAN", "starting_structure": "a measured one from the Crystallography Open Database"}, "values": {"net_doping_per_cm3": [1e+18, 1e+19, 1e+20, 1e+21], "seebeck_coefficient_microvolt_per_K": {"300 K": [591, 396, 222, 105], "600 K": [741, 544, 350, 181], "900 K": [812, 614, 418, 231]}, "seebeck_coefficient_with_scattering_by_density_of_states_microvolt_per_K": {"300 K": [486, 290, 116, 22], "600 K": [620, 423, 232, 85], "900 K": [708, 510, 315, 147]}, "seebeck_coefficient_by_axis_microvolt_per_K": {"a": {"300 K": [592, 397, 223, 103], "600 K": [742, 544, 350, 181], "900 K": [814, 615, 418, 232]}, "c": {"300 K": [574, 379, 211, 138], "600 K": [740, 542, 349, 176], "900 K": [799, 600, 403, 213]}}, "conductivity_over_relaxation_time_1e18_per_ohm_m_s": {"300 K": [0.018, 0.18, 1.7, 14], "600 K": [0.013, 0.13, 1.3, 11], "900 K": [0.011, 0.11, 1.1, 9.8]}, "conductivity_over_relaxation_time_by_axis_1e18_per_ohm_m_s": {"a": {"300 K": [0.025, 0.25, 2.3, 19], "600 K": [0.018, 0.18, 1.8, 16], "900 K": [0.015, 0.15, 1.5, 14]}, "c": {"300 K": [0.0038, 0.037, 0.33, 2.7], "600 K": [0.0026, 0.026, 0.26, 2.3], "900 K": [0.0021, 0.021, 0.21, 1.9]}}, "fermi_level_below_the_valence_band_top_eV": {"300 K": [-0.11, -0.05, 0.02, 0.12], "600 K": [-0.3, -0.18, -0.05, 0.09], "900 K": [-0.52, -0.34, -0.16, 0.04]}, "conductivity_mass_in_electron_masses": {"300 K": [1.6, 1.6, 1.7, 2.1], "600 K": [2.2, 2.2, 2.2, 2.5], "900 K": [2.7, 2.7, 2.7, 2.9]}, "seebeck_mass_in_electron_masses": {"300 K": [2.1, 2.2, 2.5, 3.8], "600 K": [3.4, 3.4, 3.5, 4.1], "900 K": [3.9, 3.9, 4.0, 4.2]}, "highest_power_factor_over_relaxation_time_1e10_W_per_m_K2_s": {"300 K": 15, "600 K": 36, "900 K": 52}, "doping_at_that_power_factor_per_cm3": {"300 K": 9e+20, "600 K": 1e+21, "900 K": 1e+21}, "seebeck_coefficient_at_that_power_factor_microvolt_per_K": {"300 K": 110, "600 K": 181, "900 K": 231}, "gap_of_these_bands_eV": 3.8}, "ground_state": {"method": "r²SCAN", "program": "dft", "energy_above_hull_meV_per_atom": 0, "magnetic_order": "none"}, "notes_on_the_results": {"notes": ["The bands are r²SCAN's, corrected by a fit to HSE06's own levels at 58 k-points. Near the edges the fit misses a point that is left out of it by about 1 meV, on average.", "The bands have a gap of 3.80 eV, against a gap of 3.39 eV in r²SCAN with spin–orbit coupling.", "Within 0.3 eV of their top, the valence bands have maxima at Z (one valley), at Z (one valley, 0.07 eV lower), at a point near k = (0.25, 0, 0) (one valley, 0.14 eV lower) and at a point near k = (0.17, 0, 0) (one valley, 0.22 eV lower). Here k is in the reciprocal axes of the conventional cell. Valleys with a barrier of under 15 meV between them count as one.", "The highest power factor is sought among the dopings of 10¹⁷ to 10²¹ per cm³ that give the coefficient the carriers' own sign, and leave the Fermi level within 0.5 eV of the gap. At 600 and 900 K it is still rising at one of those limits.", "The remaining notes are on the crystal's structure and ground state.", "Learned potentials relaxed some other structures of this formula and put them higher, and DFT didn't calculate them, so one may still be lower."]}, "run_times": {"this_property": ["r²SCAN+SOC single point with band energies, 2 runs (6 atoms, 64 k-points): 6 s (bands at 40 k-points) and 7 s (bands at 65 k-points) on 16 vCPUs (AMD EPYC).", "r²SCAN+SOC single point with band energies, 2 runs (6 atoms, 64 k-points): 8 s (bands at 12 k-points) and 13 s (bands at 21 k-points) on 4 vCPUs.", "Gaussian-process model of a hybrid's correction to the bands, 3 runs: 1 to 2 s each on 4 vCPUs (AMD EPYC), summing to 5 s.", "HSE06+SOC single point with band energies, 2 runs (6 atoms, 75 k-points, light settings): 26 s (bands at 26 k-points) and 34 s (bands at 20 k-points) on 16 vCPUs (AMD EPYC).", "BoltzTraP2, band interpolation and Boltzmann transport (6 atoms, 7 bands, 98 irreducible k-points): 6 s on 4 vCPUs (AMD EPYC).", "BoltzTraP2, band interpolation and search for valleys (6 atoms, 7 bands, 98 irreducible k-points): 3 s on 4 vCPUs (AMD EPYC).", "Together these used 22 vCPU-minutes."]}}